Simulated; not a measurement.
{"formula": "YCrFe11", "space_group": "Imm2", "property": "magnetocrystalline anisotropy and orbital moments", "method": {"name": "r²SCAN with spin–orbit coupling, in the projected form, by second variation, summed by tetrahedra, without the spins' canting", "program": "dft", "known_error": "On 20 ferromagnetic metals in our tests, given their measured structures and orders, it had the measured easy direction for 16 and the anisotropy constant within a factor of two for 10, but another order can reverse its sign. r²SCAN has no unique form for spins that can tilt. On 60 random magnets with small cells, in the DFT code but with smearing, older PAW data and coarser k-meshes, the spin–orbit part in its multicollinear form, which we trust less, differed from the projected form's by a median of 21%, and had the other sign for 6."}, "notes": ["The anisotropy field is 2K/M, the magnetic hardness is √(K/μ₀M²), and the bound on the energy product is for a coercivity as large as that field.", "The anisotropy is for 0 K, and includes the dipolar energy. We haven't tested the orbital moments against measurements.", "The remaining notes are on the crystal's structure and ground state.", "r²SCAN puts the magnetic metals Cr, Fe and Co too low in energy beside many of their compounds, so one that has been made can seem unstable, most of all where that element is among its competing phases.", "r²SCAN can give a metal moments that are too large, or that the real one lacks, and can choose the wrong order."], "structure": {"cell": {"a": 4.812, "b": 8.414, "c": 8.562}, "sites": [["Y", "2a", 0, 0, 0], ["Cr", "2a", 0, 0, 0.3697], ["Fe", "2a", 0, 0, 0.6454], ["Fe", "2b", 0, 0.5, 0.2766], ["Fe", "2b", 0, 0.5, 0.7355], ["Fe", "4d", 0, 0.29, 0.5101], ["Fe", "4d", 0, 0.3573, 0.01], ["Fe", "8e", 0.2519, 0.2513, 0.2566]], "relaxed_in": "r²SCAN", "starting_structure": "a calculated one from the Materials Project"}, "values": {"anisotropy_constant_MJ_per_m3": 0.38, "anisotropy_energy_meV_per_magnetic_atom": 0.034, "easy_axis": "c", "hard_axis": "b", "direction_is_clear_of_the_k_point_error": true, "anisotropy_field_T": 0.58, "magnetic_hardness_parameter": 0.42, "bound_on_the_energy_product_kJ_per_m3": 494, "spin_magnetisation_T": 1.65, "orbital_moments_μB": {"spins along c": {"Y": -0.007, "Cr": -0.023, "Fe1": 0.049, "Fe2": 0.042, "Fe3": 0.045, "Fe4": 0.046, "Fe5": 0.05, "Fe6": 0.041}, "spins along a": {"Y": -0.006, "Cr": -0.021, "Fe1": 0.045, "Fe2": 0.044, "Fe3": 0.049, "Fe4": 0.043, "Fe5": 0.053, "Fe6": 0.037}}}, "ground_state": {"method": "r²SCAN", "program": "dft", "energy_above_hull_meV_per_atom": 26, "magnetic_order": "ferrimagnetic"}, "notes_on_the_results": {"notes": ["In the calculated order, spins are opposed in all of the Cr–Fe1 pairs at 2.36 Å and in none of the Fe6–Fe6 pairs at 2.39 Å. An element's sites are numbered as they come in the structure. The real crystal's pattern can be another.", "Spin–orbit coupling is added to the collinear state by second variation. In r²SCAN the spin moments within atomic spheres are Y −0.36, Cr −2.97, Fe1 2.86, Fe2 2.78, Fe3 2.73, Fe4 2.85, Fe5 2.91, Fe6 2.62 μB. The magnetic atoms are taken to be those of Cr, Fe1, Fe2, Fe3, Fe4, Fe5 and Fe6.", "The easiest direction is c. Spins along a cost 0.0342 meV per magnetic atom more, and along b, the hardest, 0.0494. The barrier between the first two is K = 0.379 MJ/m³, to within about 0.028 from the k-points and how they are summed.", "In meV per magnetic atom, the energy along a less that along c is made of +0.0203 from spin–orbit coupling in second variation with smearing, +0.0037 from removing the smearing and +0.0102 from the dipolar fields between the atoms (without a sample's shape). Half the change in each element's spin–orbit energy is Y +0.0008, Cr +0.0045, Fe +0.0138. That splits what two elements cause together equally between them, and would add up to the first part if second order were exact.", "Orbital moments are means over a site's atoms, projected on orthogonalised (Löwdin) atomic orbitals, in second variation, and positive where parallel to the atom's spin.", "The dipolar part is summed over the spin density of the run without spin–orbit coupling. It leaves out each atom's field on itself, taking an atom to be all the points that lie nearest to it.", "In its projected form, r²SCAN sees the spin density only along the direction that is being tested, so a tilt of the spins away from that direction has no exchange field. Symmetry lets the spins cant when they lie along some of these directions. The projected form leaves out the energy of that canting, which can exceed the whole anisotropy, and reverse its sign.", "The finest k-mesh has 2,592 points. The directions' energies are summed on it by tetrahedra, which have no smearing but converge more slowly with the k-mesh. The density, the spin and orbital moments and the elements' shares have a Gaussian smearing of 0.1 eV. The PAW data and the cutoff, of 561 eV, are the defaults of the DFT code."]}, "run_times": {"this_property": ["r²SCAN single point (13 atoms, 324 k-points, spin-polarised): 45 s on 8 vCPUs (Intel Xeon).", "NumPy and SciPy, dipolar sum over the spin density: 4 s on 8 vCPUs (Intel Xeon).", "r²SCAN single point with force-theorem magnetic anisotropy, continued from the converged state (13 atoms, 324 k-points, 2,592-point k-mesh for the non-self-consistent bands, spin-polarised): 7.9 min on 8 vCPUs (Intel Xeon).", "Together these used 70 vCPU-minutes."]}}